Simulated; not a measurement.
{"formula": "CrRh4Pt4", "space_group": "I4/mmm", "property": "relaxed structure and formation energy", "method": {"name": "r²SCAN", "program": "dft", "known_error": "On magnetic metals in our tests, it missed measured formation enthalpies by 0.08 eV per atom and volumes by 2% on average. Its competing phases and elements may have used any of our builds. Put on one zero, their energies agreed within 0.13 meV per atom in nine of ten, but about one magnetic run in fifty ended in another state."}, "notes": ["A learned potential took the relaxation's first steps, and DFT finished it. No distortion of lower symmetry was looked for, except any that an order of spins or orbitals brings, so the crystal may be unstable against one.", "The values with spin–orbit coupling rest on a further run, with no atom moved and the spins started along c. All the others leave it out.", "The hull is built from a list of measured and predicted phases of these elements, in the same method. Most of those were relaxed by a learned potential and then loosely by DFT, which in a few left the potential's cell as it was.", "In our tests the cohesive energies of 22 transition metals missed by 0.4 eV per atom on average, and a compound carries its elements' errors in proportion.", "The states at the Fermi level are averaged over about 0.1 eV.", "The formation energy is relative to antiferromagnetic bcc Cr, fcc Rh and fcc Pt.", "Our list of phases has no other structure of this formula, so none was compared.", "r²SCAN puts the magnetic metals Cr, Fe and Co too low in energy beside many of their compounds, so one that has been made can seem unstable, most of all where that element is among its competing phases. In our tests, the formation energies of CoSb, Co₂P, Zr₂Co, HfCo₂, FeGe, FeSi and Cr₃Si lay about 0.1 to 0.2 eV per atom above measured ones, but those of Pt's alloys with Cr or Fe (CrPt₃, FePt, FePt₃ and Fe₃Pt) lay about as far below.", "r²SCAN can give a metal moments that are too large, or that the real one lacks, and can choose the wrong order."], "structure": {"cell": {"a": 8.18, "c": 3.852}, "sites": [["Cr", "2a", 0, 0, 0], ["Rh", "8h", 0.3381, 0.3381, 0], ["Pt", "8i", 0.3255, 0, 0]], "relaxed_in": "r²SCAN", "before_relaxation": {"source": "a calculated one, made by putting other elements into a structure from the Materials Project or the Crystallography Open Database and relaxing it with the learned potential PET-OMat", "space_group": "I4/mmm", "cell": {"a": 8.232, "c": 3.848}, "sites": [["Cr", "2a", 0, 0, 0], ["Rh", "8h", 0.3406, 0.3406, 0], ["Pt", "8i", 0.3247, 0, 0]]}}, "values": {"formation_energy_eV_per_atom": -0.155, "energy_above_hull_meV_per_atom": 4, "cohesive_energy_eV_per_atom": 5.49, "band_gap_eV": 0.0, "states_at_fermi_level_per_eV_per_atom": 1.06, "unenhanced_sommerfeld_coefficient_mJ_per_K2_per_mol_of_atoms": 2.51, "density_g_per_cm3": 16.03, "volume_Å3_per_atom": 14.32, "magnetic_order": "ferrimagnetic", "kind_of_order_is_decided_in_this_method": true, "net_moment_μB_per_formula_unit": 0.43, "formation_energy_with_spin_orbit_eV_per_atom": -0.152, "band_gap_with_spin_orbit_eV": 0.0, "states_at_fermi_level_with_spin_orbit_per_eV_per_atom": 1.06, "dimensions_of_bonding": 3, "is_polar": false, "nearest_neighbours_Å": {"Rh–Rh": 2.65, "Cr–Pt": 2.66}, "neighbours": {"Cr": "4 Pt at 2.66 Å and 8 Rh at 2.69 Å [cuboctahedron]", "Rh": "4 Rh (2 at 2.65 and 2 at 2.80 Å), 2 Cr at 2.69 Å and 6 Pt (4 at 2.69 and 2 at 2.77 Å) [cuboctahedron]", "Pt": "1 Cr at 2.66 Å, 6 Rh (4 at 2.69 and 2 at 2.77 Å) and 5 Pt (4 at 2.79 and 1 at 2.86 Å) [cuboctahedron]"}, "shortest_distances_of_other_pairs_Å": {"Cr–Cr": 3.85}, "lowest_mixture_of_other_formulas": [{"formula": "CrPt3", "space_group": "Pm-3m", "share_of_atoms": 0.444, "formation_energy_eV_per_atom": -0.334, "structure_is_from": "the Materials Project"}, {"formula": "Rh5Pt", "space_group": "Cmmm", "share_of_atoms": 0.333, "formation_energy_eV_per_atom": -0.017, "structure_is_from": "Alexandria"}, {"formula": "Rh3Pt", "space_group": "I4/mmm", "share_of_atoms": 0.222, "formation_energy_eV_per_atom": -0.023, "structure_is_from": "the Materials Project"}], "energy_above_that_mixture_meV_per_atom": 4}, "run_times": {"relaxation_and_ground_state": ["r²SCAN single point, 2 runs (9 atoms, spin-polarised): 28 s (81 k-points) and 46 s (360 k-points, light settings) on 4 vCPUs (AMD EPYC).", "r²SCAN relaxation, 3 runs (spin-polarised): from 15 s (9 atoms, 320 k-points, 6 steps) to 77 s (36 atoms, 80 k-points, 5 steps) on 16 vCPUs (AMD EPYC), summing to 1.8 min.", "r²SCAN relaxation (9 atoms, 320 k-points, 6 steps): 18 s on 4 vCPUs (AMD EPYC).", "r²SCAN single point, 4 runs (9 atoms): from 9 s (360 k-points, light settings) to 32 s (648 k-points, spin-polarised) on 4 vCPUs (AMD EPYC), summing to 75 s.", "r²SCAN single point, 6 runs (spin-polarised): from 11 s (18 atoms, 180 k-points, light settings) to 89 s (36 atoms, 216 k-points) on 16 vCPUs (AMD EPYC), summing to 3.2 min.", "r²SCAN single point with band energies (9 atoms, 648 k-points, bands at 159 k-points, spin-polarised): 17 s on 16 vCPUs (AMD EPYC).", "r²SCAN single point with density of states (9 atoms, 192 k-points, 1,536-point k-mesh for the density of states, spin-polarised): 15 s on 16 vCPUs (AMD EPYC).", "r²SCAN+SOC single point with density of states (9 atoms, 192 k-points, 1,536-point k-mesh for the density of states): 41 s on 16 vCPUs (AMD EPYC).", "Together these used 1.8 vCPU-hours."]}}